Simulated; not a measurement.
{"step": "cyclo[CH(SiI3)CHCHCHCH]* → cyclo[CH(SiI2)CHCHCHCH]* + I*", "face": "HfSi(210)", "about": "Part of a network of reactions for the thermal atomic layer deposition of HfSi on itself. The slab was cut from the crystal at rev-vdW-DF2's lattice (a = 6.878, b = 3.778, c = 5.234 Å), and is 6.0 Å thick, with its lowest 42% of atoms held and Si outermost. In rev-vdW-DF2 it had the lowest surface energy of 39 endings of 9 low-index faces that aren't polar, each in its smallest cell, at chemical potentials midway between those of the film's equilibria with its two neighbouring solids. In rev-vdW-DF2's tests of this slab with Cl, CO and an adatom, a finer k-mesh than the energies' moved an energy of adsorption by up to 0.004 eV (0.2%), a wider cell (where the site was the same) by 0.009 eV (0.5%), and more held layers by 0.07 eV (4.1%), where the percentages are of those energies' mean size.", "method": "Plane-wave PAW DFT in our DFT code. rev-vdW-DF2 made the structures and vibrations, from starts that learned potentials proposed, and r²SCAN+rVV10, optB88-vdW and RPBE are single points on those structures. optB88-vdW is close kin to rev-vdW-DF2, so their agreement shows little, and RPBE has no dispersion, so it binds large fragments too weakly. A star marks what is adsorbed. Each fragment is alone in its cell on a clean face, where a film that grows is crowded and rough. Energies are electronic, with no zero-point energy unless they say so. The slab is Hf24Si24, with its lowest 20 atoms held, in a cell of 1.07 nm² by 22.5 Å, with a dipole correction. Its k-mesh is 2×2 shifted for structures and 3×3 for energies, which are extrapolated from a Gaussian smearing of 0.2 eV. Each energy had a search for lower electronic states. rev-vdW-DF2's also tested for a magnet, and the other methods have spin only where it found one. Wavenumbers are with the slab held still, so by the reduced mass the stretch of a bond to one of its atoms is too low, by up to about half where that atom is much the lighter. Reactants and products are each at their lowest found, and apart, from runs that aren't among those timed here. For a metal complex that any cycle doses, a whole silane, H2, O2, O3 and N2O, that is only among the forms in which it lands from the gas. Free molecules and solids were relaxed in rev-vdW-DF2 too, in cells and meshes of their own, and each method has one cutoff for them and the slab. Atoms count as bonded within 1.22 times the sum of their covalent radii plus 0.1 Å, and hollows of different stacking aren't told apart.", "search": "The learned potential PET-MAD began 18 scans and 40 guesses with the bonds half made, and refined the lowest, which it also tried at 24 other places. Another learned potential climbed from 32 copies of the lowest tops. DFT tried 2 of the lowest paths, and a lower one may exist. Moves between sites and conformers are taken to be faster than the step. One calculator jumped between all these structures, which is the likely cause of any warning on its trajectory's energy.", "known_errors": ["Against 15 barriers of small molecules on Ru, Rh, Ir and NiAl, derived from measurements (three are those of functionals that match molecular beams, one of them RPBE), the mean absolute error was 0.41 eV (46% of the mean size) in rev-vdW-DF2, 0.50 (55%) in r²SCAN+rVV10, 0.35 (39%) in optB88-vdW and 0.16 (18%) in RPBE. On average rev-vdW-DF2 put the 7 from the gas 0.56 eV (77%) too low, the 5 splittings on the surface 0.29 eV (31%) too low and the 3 recombinations 0.28 eV (22%) too high. In rev-vdW-DF2, 29 differences between them of over 0.2 eV (0.87 on average) were 58% off, and 86% had the right sign. So rev-vdW-DF2 missed our pass mark (0.2 eV and 25%, with differences under 50% off and 85% right in sign). RPBE met it. Trends between faces are barely tested. No measured case had a halogen, a precursor or a large ligand, or was on Mo or a silicide.", "A random 162 steps were searched again on PET-MAD alone, about three times as hard and from another seed. In rev-vdW-DF2 its top was over 0.1 eV lower (about 14% of a typical barrier) in 24, and that much higher in 11. Only 10 of the lower ones were converged saddles that lead to the products, and those were at most 0.5 eV lower.", "As a test of the program alone, VASP made r²SCAN+rVV10 single points on the same structures for 1099 steps of smaller fragments without spin. Its barriers differed from our DFT code's by a mean 0.004 eV (0.6% of their mean size), and by at most 0.03."], "outcome": "On the lowest proposed path DFT found no saddle, and its start relaxed straight to the products. The top is no stationary point: DFT relaxed it with its reacting coordinates held where PET-MAD's path was highest, and with springs on any other bond within the adsorbate that was about to part.", "reaction_energy_eV": {"rev-vdW-DF2": -1.45, "r²SCAN+rVV10": -1.47, "optB88-vdW": -1.5, "RPBE": -1.46, "range": "0.05 eV, 3% of their mean size (0.05 eV without RPBE)", "signs": "agree"}, "in_rev-vdW-DF2": {"apart": {"cyclo[CH(SiI3)CHCHCHCH]*": "Si to 1 Si; I to 1 Hf; I to 2 Hf; C to 1 Hf", "I*": "I to 1 Hf", "cyclo[CH(SiI2)CHCHCHCH]*": "I to 1 Hf (×2); Si to 1 Hf; C to 1 Hf"}, "along_the_path": {"top": {"eV_against_the_top_on_the_structures_mesh": 0.0, "parting_Si2–I4_Å": 3.0, "bonded": "I to 1 Hf; Si to 1 Hf; I to 2 Hf; C to 1 Si; C to 1 Hf (×2)"}, "after": {"eV_against_the_top_on_the_structures_mesh": -0.18, "parting_Si2–I4_Å": 4.21, "bonded": "I to 1 Hf; Si to 1 Hf; I to 2 Hf; C to 1 Si; C to 1 Hf (×3)"}}, "at_the_top": {"bonds_to_the_slab_Å": {"I1–Hf(s)": [2.85], "Si2–Hf(s)": [2.69], "I4–Hf(s)": [3.1, 3.11], "C7–Si(s)": [2.2], "C9–Hf(s)": [2.39], "C11–Hf(s)": [2.71]}, "own_bonds_Å": {"Si2–I3": 2.54, "Si2–I4": 3.0, "Si2–C5": 1.94, "C5–C7": 1.54, "C7–C9": 1.47, "C9–C11": 1.43, "C5–C13": 1.51, "C11–C13": 1.39}, "bader_charge_e": -1.53, "bader_charges_e": {"I1": -0.5, "Si2": 0.95, "I3": -0.45, "I4": -0.43, "C5": -0.62, "C7": -0.31, "C9": -0.25, "C11": -0.11, "C13": -0.11}, "work_function_eV": {"clean": 4.4, "with_it": 4.75}, "d_band_centre_of_the_bonded_atoms_when_clean_eV": 1.39, "largest_move_of_a_slab_atom_Å": 0.2, "wavenumbers_cm-1": "56i 30 34 44 59 63 69 79 98 103 110 126 151 210 258 296 343 373 577 603 641 718 768 799 876 901 923 970 1000 1037 1046 1080 1112 1199 1255 1354 1400 2831 3040 3095 3114 3120", "structure_Å": "I1 0.00 0.00 2.43; Si2 2.19 -2.45 2.08; I3 1.23 -3.16 4.32; I4 3.67 -5.06 1.98; C5 3.74 -1.39 2.57; H6 3.85 -1.49 3.67; C7 5.09 -1.81 1.95; H8 5.53 -2.76 2.24; C9 5.95 -0.61 2.06; H10 7.00 -0.64 2.33; C11 5.08 0.51 2.18; H12 5.40 1.55 2.24; C13 3.75 0.09 2.27; H14 2.89 0.74 2.42; Hf(s) -0.35 0.93 -0.24; Hf(s) 2.04 -3.71 -0.29; Hf(s) 5.03 -5.07 -0.81; Si(s) 4.36 -2.37 -0.05; Hf(s) 5.92 -0.18 -0.30"}}, "notes": ["In rev-vdW-DF2, r²SCAN+rVV10, optB88-vdW the top lies below the reactants or the products, so the barrier is at least the rise to the higher of those."], "doubts": ["Some of these results are doubtful; see the notes after them."], "notes_on_the_results": {"doubts": ["On PET-MAD the molecule broke as it landed in 41 of 112 tries, so it probably also has a faster way to split than this one."]}, "run_times": ["a search for a fragment's poses with the learned potential PET-MAD (62 atoms): 1,383 s on 16 vCPUs (Intel Xeon).", "a search for a step's saddles with the learned potential PET-MAD (62 atoms): 582 s on 16 vCPUs (AMD EPYC).", "rev-vdW-DF2 search for a saddle and its ends in our DFT code, with the learned potential PET-MAD choosing the steps, 2 runs (62 atoms): 283 to 1,078 s each on 16 vCPUs (AMD EPYC).", "rev-vdW-DF2 relaxation of a slab in our DFT code (48 atoms): 69 s on 16 vCPUs (Intel Xeon).", "rev-vdW-DF2 single point on a slab in our DFT code, with a search for lower electronic states, 3 runs (48 to 62 atoms): 25 to 413 s each on 16 vCPUs (AMD EPYC, Intel Xeon).", "r²SCAN+rVV10 single point on a slab in our DFT code, with a search for lower electronic states, 2 runs (48 to 62 atoms): 90 to 114 s each on 16 vCPUs (AMD EPYC).", "optB88-vdW single point on a slab in our DFT code, with a search for lower electronic states, 2 runs (48 to 62 atoms): 50 to 80 s each on 16 vCPUs (AMD EPYC, Intel Xeon).", "RPBE single point on a slab in our DFT code, with a search for lower electronic states, 2 runs (48 to 62 atoms): 24 to 31 s each on 16 vCPUs (AMD EPYC).", "searches for saddles and their ends with a learned potential, and not DFT (62 atoms): 21 s on one shared H100.", "rev-vdW-DF2 force constants of an adsorbate by finite differences in our DFT code, 3 runs (62 atoms): 288 to 337 s each on 16 vCPUs (AMD EPYC)."]}